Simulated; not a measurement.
{"formula": "BaAlSiH", "space_group": "P3m1", "property": "Pockels effect", "method": {"name": "r²SCAN perturbation theory for χ⁽²⁾, the Raman tensors, the Born charges and the vibrations at Γ, in a clamped cell at 0 K and at low optical frequency", "program": "The DFT code, with our own scripts for combining those by Veithen, Gonze and Ghosez's formula", "known_error": "In our tests on three crystals whose gaps in r²SCAN are under 1.5 eV, CdSe's r was 0.9 times the measured one, GaAs's 1.4 times, and CuCl's had the wrong sign."}, "notes": ["r is in Voigt's notation, with x along a and z along c. Symmetry gives the entries that aren't listed, and all change sign in the inverted crystal.", "Each largest value is over all polarisations of the light and directions of the field. The field's sense, which isn't given, is the one that makes r positive, and its parts' signs follow that.", "A field E changes the refractive index n by −n³rE/2."], "values": {"largest_r_pm_per_V": 8.47, "largest_n3r_pm_per_V": 284, "largest_n3r_over_the_permittivity_along_the_field_pm_per_V": 15.9, "of_the_largest_r": {"light_polarised": "along c", "field": "along c", "electrons_part_pm_per_V": 12.1, "ions_part_pm_per_V": -3.66, "clamped_permittivity_along_the_field": 17.9, "vibrations_that_give_most": [{"frequency_cm-1": 150, "part_pm_per_V": -4.06, "kinetic_energy": "61% on Si, 26% on Ba and 12% on Al"}, {"frequency_cm-1": 247, "part_pm_per_V": 0.73, "kinetic_energy": "72% on Al and 24% on Si"}]}, "r_pm_per_V": {"r33": -8.47, "r51": -0.72, "r22": 0.47, "r13": 0.01}, "electrons_parts_pm_per_V": {"r33": -12.1, "r51": -1.91, "r22": -0.28, "r13": -1.55}, "ions_parts_pm_per_V": {"r33": 3.66, "r51": 1.19, "r22": 0.75, "r13": 1.55}, "refractive_indices_for_light_polarised": {"across c": 3.584, "along c": 3.226}}, "structure": {"cell": {"a": 4.318, "c": 5.257}, "sites": [["Ba", "1a", 0, 0, 0], ["Al", "1b", "1/3", "2/3", 0.4622], ["Si", "1c", "2/3", "1/3", 0.5419], ["H", "1b", "1/3", "2/3", 0.1338]], "relaxed_in": "r²SCAN", "starting_structure": "a calculated one from the Materials Project"}, "ground_state": {"method": "r²SCAN", "program": "dft", "energy_above_hull_meV_per_atom": 0, "magnetic_order": "none"}, "notes_on_the_results": {"notes": ["The electrons' response keeps r²SCAN's own gap, which is about 1.1 eV on its k-mesh, though a mesh can miss the band edges. The cell is clamped, as above its acoustic resonances, so the part that a piezoelectric strain adds is left out.", "The product n³r is largest for about the same light and field as r.", "The ratio of n³r to the clamped permittivity along the field is largest for about the same light and field as r.", "The remaining notes are on the crystal's structure and ground state.", "At its size, the gap in r²SCAN is typically 20 to 40% too narrow, by our tests, and can be under half the real one."]}, "run_times": {"this_property": ["r²SCAN DFPT Raman tensors and χ⁽²⁾ with their ground state (4 atoms, 180 k-points, 1,440-point k-mesh for the density and further k-points of its own for the field's response): 98 s on 16 vCPUs (AMD EPYC).", "r²SCAN DFPT Γ-point phonons, permittivity and Born charges with their ground state (4 atoms, 288 k-points, 972-point k-mesh for the density and further k-points of its own for the field's response): 15 s on 16 vCPUs (AMD EPYC).", "Together these used 30 vCPU-minutes."]}}